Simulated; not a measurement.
{"series": "The Os adatom on OsAl (CsCl type)", "what_changes": "the face", "about": "These values are gathered from the members' own records, and the series may have further members that aren't given here. A pair of members is compared in the methods that have both. The methods disagree on it if two put it in opposite orders, each by more than any stated margin, and it's otherwise too close to tell if one is within that margin. Signs are counted likewise. A percentage is null where the mean size is within the margin. Agreement between methods doesn't show that they're right.", "quantities": [{"quantity": "its migration barrier in the easiest direction, in eV", "methods_and_checks": ["Plane-wave DFT, on the structures of each member's meta-GGA, which began from a learned potential's search. PBEsol and RPBE are single points. A migration barrier is the highest saddle of the lowest route found on which the defect advances without end, over the lowest form that has the same atoms, which needn't lie on that route. The faces are bare and relaxed, and are ideal cuts unless a note says otherwise. A plane's energy here is the mean of an ideal cut's two sides, so a single face of another plane can be lower. This method missed its lab check. The main method differed from 11 measured barriers of a metal's own adatom, on faces of Al, Cu, Ir, Rh and W, by 22% on average (9 too high), and gave no value for 1 more. Our limit for passing is 20%. Vacancies, formation energies and compounds' faces are unchecked."], "members": [{"member": "(100)", "note": "Its cell has 112 sites. The search found other magnetic states, lower by up to 0.09 eV in r²SCAN. Their energies are used, but their structures weren't relaxed again. r²SCAN tends to overstate metals' magnetism.", "r²SCAN": 1.84, "PBEsol": 1.63, "RPBE": 1.73}, {"member": "(111)", "note": "Its cell has 99 sites. In r²SCAN the Al adatom on (111) forms for under 0.15 eV, so in equilibrium this face wouldn't stay as it was cut. In r²SCAN the Al vacancy on (111) forms for under 0.15 eV, so in equilibrium this face wouldn't stay as it was cut. In r²SCAN the Os adatom on (111) forms for under 0.15 eV, so in equilibrium this face wouldn't stay as it was cut. In r²SCAN the Os vacancy on (111) forms for under 0.15 eV, so in equilibrium this face wouldn't stay as it was cut.", "r²SCAN": 1.65, "PBEsol": 1.69, "RPBE": 1.57}], "agreement": {"margin": 0.05, "all methods": {"on_each_member's_sign": {"agree": 2, "disagree": 0}, "on_each_pair's_order": {"agree": 0, "disagree": 1}}, "PBEsol against r²SCAN": {"on_each_member's_sign": {"agree": 2, "disagree": 0}, "on_each_pair's_order": {"agree": 0, "disagree": 1}, "mean_difference": -0.085, "mean_absolute_difference_as_percent_of_the_mean_size": 7.2, "mean_absolute_difference_in_changes_between_members_as_percent_of_their_mean_size": 131.6}, "RPBE against r²SCAN": {"on_each_member's_sign": {"agree": 2, "disagree": 0}, "on_each_pair's_order": {"agree": 1, "disagree": 0}, "mean_difference": -0.095, "mean_absolute_difference_as_percent_of_the_mean_size": 5.4, "mean_absolute_difference_in_changes_between_members_as_percent_of_their_mean_size": 15.8}}}]}